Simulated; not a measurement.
{"formula": "Ca(H2PO2)2", "space_group": "C2/c", "property": "effective masses", "method": {"name": "r²SCAN+rVV10 without spin–orbit coupling or phonons, as the bare bands' conductivity masses, averaged over each edge's carriers at 300 K", "program": "The DFT code and BoltzTraP2 26.3.1", "known_error": "We have no test on bands as narrow as its holes', whose masses depend strongly on the functional, and whose real carriers often hop as small polarons, while in our tests the electrons' masses of 12 semiconductors were 8% off HSE06's."}, "notes": ["The layers lie in the bc plane.", "A carrier's mass is the harmonic mean over directions.", "The distance to the next band is the least at one k-point, among the states within 0.1 eV of the edge.", "Coordinates of k are in the reciprocal axes of the conventional cell.", "The remaining notes are on the crystal's structure and ground state.", "The gap in r²SCAN+rVV10 is typically 20 to 30% too narrow, by our tests."], "values": {"electron_mass_mₑ": 2.7, "electron_masses_by_direction_mₑ": {"at 2° from c": 1.5, "along b": 3.4, "at 2° from the normal to the bc plane": 7.0}, "electron_mass_within_layers_mₑ": 2.1, "electron_density_of_states_mass_mₑ": 3.1, "effective_density_of_conduction_states_at_300_K_per_cm3": 1.4e+20, "conduction_bottom_at": "Γ", "distance_to_the_next_conduction_band_eV": 0.14, "hole_mass_mₑ": 3.2, "hole_masses_by_direction_mₑ": {"at 15° from a": 1.6, "at 15° from the normal to the ab plane": 5.3, "along b": 8.4}, "hole_mass_within_layers_mₑ": 5.0, "hole_density_of_states_mass_mₑ": 3.8, "effective_density_of_valence_states_at_300_K_per_cm3": 1.9e+20, "valence_top_at": "zone-boundary point k = (1, 0, 0)", "distance_to_the_next_valence_band_eV": 0.14}, "structure": {"cell": {"a": 14.968, "b": 5.665, "c": 6.483, "beta": 102.4}, "sites": [["Ca", "4e", 0, 0.1712, 0.25], ["H", "8f", 0.1735, 0.2211, 0.9357], ["H", "8f", 0.2239, 0.3104, 0.6473], ["P", "8f", 0.1439, 0.3113, 0.7296], ["O", "8f", 0.0768, 0.1326, 0.6075], ["O", "8f", 0.1114, 0.439, 0.2406]], "relaxed_in": "r²SCAN+rVV10", "starting_structure": "a calculated one from the Materials Project"}, "ground_state": {"method": "r²SCAN+rVV10", "program": "dft", "energy_above_hull_meV_per_atom": 52, "magnetic_order": "none"}, "run_times": {"this_property": ["r²SCAN+rVV10 single point with band energies, 5 runs (22 atoms, 48 k-points): from 9 s (bands at 70 k-points) to 25 s (bands at 320 k-points) on 16 vCPUs (AMD EPYC), summing to 76 s.", "BoltzTraP2, band interpolation and Boltzmann transport (22 atoms, 6 bands, 467 irreducible k-points): 8 s on 4 vCPUs (AMD EPYC).", "Together these used 21 vCPU-minutes."]}}